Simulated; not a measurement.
{"formula": "C18H16O4S2", "space_group": "P-1", "property": "band gap under pressure", "method": {"name": "r²SCAN+rVV10, from cells of slightly less and more volume with the shape and atoms relaxed, at 0 K", "program": "dft", "known_error": "In our tests of r²SCAN on nine mostly stiff crystals without moments, the gap's dE/d ln V was on average 1.0 eV from the measured one and its dE/dP 7 meV per GPa, though a soft crystal's error per GPa can be many times that."}, "notes": ["Its molecules, chains or layers are only weakly bound to one another, so the modulus, and any slope per GPa, is rough."], "caution": "Some of these results are doubtful; see the notes after them.", "structure": {"cell": {"a": 4.774, "b": 9.218, "c": 9.199, "alpha": 105.48, "beta": 100.04, "gamma": 101.23}, "sites": [["C", "2i", 0.0355, 0.3025, 0.4091], ["C", "2i", 0.0499, 0.8287, 0.5503], ["C", "2i", 0.0968, 0.9194, 0.1042], ["C", "2i", 0.1162, 0.6702, 0.1456], ["C", "2i", 0.1897, 0.1437, 0.014], ["C", "2i", 0.2775, 0.0622, 0.1246], ["C", "2i", 0.3231, 0.9251, 0.6445], ["C", "2i", 0.3545, 0.6319, 0.248], ["C", "2i", 0.4474, 0.8687, 0.759], ["H", "2i", 0.075, 0.1451, 0.5448], ["H", "2i", 0.1025, 0.3844, 0.8473], ["H", "2i", 0.1311, 0.637, 0.025], ["H", "2i", 0.233, 0.396, 0.4613], ["H", "2i", 0.3362, 0.6645, 0.3685], ["H", "2i", 0.3362, 0.507, 0.2068], ["H", "2i", 0.4305, 0.032, 0.6287], ["H", "2i", 0.4302, 0.3075, 0.7583], ["O", "2i", 0.1634, 0.8393, 0.2004], ["O", "2i", 0.3567, 0.2624, 0.012], ["S", "2i", 0.2159, 0.691, 0.7445]], "relaxed_in": "r²SCAN+rVV10", "starting_structure": "a measured one from the Crystallography Open Database"}, "values": {"gap_slope_with_pressure_meV_per_GPa": 21.8, "gap_slope_with_log_volume_eV": -0.28, "least_direct_gap_slope_with_log_volume_eV": 0.28, "hydrostatic_bulk_modulus_GPa": 12.8}, "ground_state": {"method": "r²SCAN+rVV10", "program": "dft", "energy_above_hull_meV_per_atom": 241, "band_gap_eV": 1.0, "magnetic_order": "none"}, "notes_on_the_results": {"notes": ["With 2% less and more volume (steps of 0.02 in ln V), and the shape and atoms relaxed, the pressure changes by +0.28 and −0.23 GPa, which is a bulk modulus of 12.8 GPa. Each 1% of volume changes a by 0.12%, b by 0.27% and c by 0.58%, and the angles too.", "The r²SCAN+rVV10 gap changes by +6 meV when squeezed and by −5 meV when stretched, so dE/d ln V is −0.28 eV and dE/dP is 21.8 meV per GPa.", "The least direct gap changes by −5 meV when squeezed and by +6 meV when stretched, so its dE/d ln V is 0.28 eV and its dE/dP is −22.0 meV per GPa.", "A slope of under 1 eV in the volume is within the method's error, so even its sign is unsure.", "The remaining notes are on the crystal's structure and ground state.", "Its volume ends 9% smaller than in the measured structure from which it began. The calculation leaves out thermal and zero-point expansion.", "In our tests on crystals of molecules, so narrow a gap in r²SCAN+rVV10 was typically 25 to 40% narrower than HSE06's, which may itself be too narrow."]}, "run_times": {"this_property": ["r²SCAN+rVV10 relaxation in a fixed cell, 11 runs (40 atoms, 112 k-points): from 22 s (1 step) to 77 s (10 steps) on 16 vCPUs, summing to 8.9 min.", "r²SCAN+rVV10 single point with band energies, 3 runs (40 atoms): from 7 s (36 k-points, bands at 80 k-points) to 23 s (72 k-points, bands at 79 k-points) on 16 vCPUs, summing to 46 s.", "Together these used 2.6 vCPU-hours."]}}